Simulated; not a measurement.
{"formula": "In2GaI5", "space_group": "Cm", "property": "electric field gradients and quadrupole couplings", "method": {"name": "r²SCAN+rVV10", "program": "dft", "known_error": "In our tests on 74 crystals, 83 quadrupole couplings of various elements lay typically 10% from the measured ones, and within 25% four times in five, though small ones can be far off."}, "notes": ["The gradients are for atoms at rest. Vzz is the tensor's principal value of largest size. A coupling is the size of eQVzz/h, for the isotope's tabulated quadrupole moment Q (Stone, IAEA, INDC(NDS)-0833, 2021). A site's number counts its element's sites in the structure's order.", "Spin–orbit coupling is left out, which can move the gradients at and beside In and I. In our tests it moved some heavy elements' by next to nothing, and Bi's in Bi₂Se₃ by over half.", "The remaining notes are on the crystal's structure and ground state.", "The gap of a halide in r²SCAN+rVV10 is typically 25 to 35% too narrow, by our tests."], "caution": "The crystal's structure or ground state is in some doubt; see the notes after the results.", "structure": {"cell": {"a": 9.624, "b": 11.325, "c": 8.072, "beta": 125.99}, "sites": [["In", "4b", 0, 0.1881, 0], ["Ga", "2a", 0.1544, 0, 0.6776], ["I", "2a", 0.3539, 0, 0.0745], ["I", "2a", 0.7631, 0, 0.0062], ["I", "2a", 0.8499, 0, 0.5806], ["I", "4b", 0.1987, 0.1868, 0.5387]], "relaxed_in": "r²SCAN+rVV10", "starting_structure": "a calculated one from the Alexandria database"}, "values": {"sites": {"In": {"Vzz_1e21_V_per_m2": -8.64, "asymmetry": 0.5, "isotope": "115In", "quadrupole_coupling_size_MHz": 161, "highest_NQR_line_MHz": 26.3}, "Ga": {"Vzz_1e21_V_per_m2": 1.58, "asymmetry": 0.59, "isotope": "69Ga", "quadrupole_coupling_size_MHz": 6.54, "highest_NQR_line_MHz": 3.45}, "I1": {"Vzz_1e21_V_per_m2": 48.9, "asymmetry": 0.07, "Vzz_axis": "towards a neighbouring Ga", "isotope": "127I", "quadrupole_coupling_size_MHz": 814, "highest_NQR_line_MHz": 244}, "I2": {"Vzz_1e21_V_per_m2": -25.7, "asymmetry": 0.09, "Vzz_axis": "at 85° to its shortest bond (to In)", "isotope": "127I", "quadrupole_coupling_size_MHz": 427, "highest_NQR_line_MHz": 128}, "I3": {"Vzz_1e21_V_per_m2": 49.3, "asymmetry": 0.02, "Vzz_axis": "towards a neighbouring Ga", "isotope": "127I", "quadrupole_coupling_size_MHz": 821, "highest_NQR_line_MHz": 246}, "I4": {"Vzz_1e21_V_per_m2": 54.4, "asymmetry": 0.37, "Vzz_axis": "towards a neighbouring Ga", "isotope": "127I", "quadrupole_coupling_size_MHz": 906, "highest_NQR_line_MHz": 265}}}, "ground_state": {"method": "r²SCAN+rVV10", "program": "dft", "energy_above_hull_meV_per_atom": 85, "magnetic_order": "none"}, "notes_on_the_results": {"notes": ["By Löwdin's projections, I1's p orbital along the axis of Vzz holds 1.50 electrons, and the two across it 1.82 each on average; I3's p orbital along the axis of Vzz holds 1.49 electrons, and the two across it 1.82 each on average; I4's p orbital along the axis of Vzz holds 1.45 electrons, and the two across it 1.84 each on average. These counts move charge from anions to cations, so they compare only between sites with like neighbours, and to about 0.03 electron. In our tests such counts followed large changes of a gradient, but not always those of about 10%.", "The remaining notes are on the crystal's structure and ground state.", "The crystal's relaxation moved far from the starting structure."]}, "run_times": {"this_property": ["r²SCAN+rVV10 single point with electric field gradients (8 atoms, 5×5×5 k-mesh): 1.7 min on 4 vCPUs (Intel Xeon).", "r²SCAN+rVV10 single point (8 atoms, 5×5×5 k-mesh): 2.2 min on 4 vCPUs (Intel Xeon).", "Together these used 16 vCPU-minutes."]}}